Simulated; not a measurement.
{"formula": "Ti2Ir2Sn", "space_group": "P4/mbm", "property": "orbital make-up of the electronic states", "method": {"name": "r²SCAN, with Löwdin's projections of the states", "program": "our DFT code", "known_error": "In our tests on 61 crystals, our DFT code and VASP agreed within 0.05 eV on a centre and 1 point on a share nine times in ten, but another choice of orbitals often changes a share by 10 to 60% of itself, and typically moves a centre by 0.1 eV, or by 0.3 for an early metal's d and 0.7 for a metal's p."}, "notes": ["Our DFT code projects the states on free atoms' orbitals, made orthogonal by Löwdin's method, and our own script averages over energy, so counts and shares are approximate.", "A shell's centre is the mean energy of the middle 80% of its filled states, over all its element's atoms, and its marks are the means around their 10% and 90% points. Its count includes its share of the bonds, so a formally empty shell has one too.", "Energies are from the Fermi level, and states are counted down to −12 eV, or −17 for Ti 3d, Sn 5s and Sn 5p. A shell may have gaps between its marks, so its centre is a mean and needn't be a level. Weight in a distant band can pull a mark far out, and the centre too.", "Densities of states are of both spins, and are converged to about 5%, except beside narrow peaks and in dips. Those at the Fermi level are averaged over about 0.1 eV, so beside a steep edge they take in its tail.", "The rest of the states lies in shells that aren't named, such as most elements' outer s, or in no orbital, as between the atoms. Most metals' empty p shells aren't projected on, so their neighbours' counts and shares take in part of that weight.", "These states are calculated without spin–orbit coupling, which would split Ir 5d and Sn 5p."], "values": {"filled_shells": {"Ti 3d": {"electrons_per_atom": 2.8, "centre_eV": -2.61, "lower_mark_eV": -5.2, "upper_mark_eV": -0.6}, "Ir 5d": {"electrons_per_atom": 8.0, "centre_eV": -3.32, "lower_mark_eV": -5.1, "upper_mark_eV": -1.6}, "Sn 5s": {"electrons_per_atom": 1.4, "centre_eV": -8.16, "lower_mark_eV": -10.3, "upper_mark_eV": -2.6}, "Sn 5p": {"electrons_per_atom": 2.9, "centre_eV": -3.89, "lower_mark_eV": -7.3, "upper_mark_eV": -0.8}}, "states_at_the_fermi_level_per_eV_per_atom": 0.17, "mean_states_per_eV_per_atom_in_ranges_from_the_fermi_level": {"−1.5 to 0 eV": 0.59, "−0.3 to 0 eV": 0.14, "0 to 0.3 eV": 0.49, "0 to 1.5 eV": 0.84}, "shares_at_the_fermi_level_percent": {"Ti 3d": 56, "Ir 5d": 19, "Sn 5p": 12, "Sn 5s": 4, "the rest": 10}, "states_at_the_fermi_level_per_eV_per_atom_of_its_element": {"Ti 3d": 0.24, "Ir 5d": 0.083, "Sn 5s": 0.03, "Sn 5p": 0.1}}, "structure": {"cell": {"a": 7.463, "c": 2.976}, "sites": [["Ti", "4g", 0.1596, 0.6596, 0], ["Ir", "4h", 0.3673, 0.8673, 0.5], ["Sn", "2b", 0, 0, 0.5]], "relaxed_in": "r²SCAN", "starting_structure": "a calculated one from the Open Quantum Materials Database"}, "ground_state": {"method": "r²SCAN", "program": "our DFT code", "energy_above_hull_meV_per_atom": 62, "magnetic_order": "none"}, "notes_on_the_results": {"notes": ["Within 1.5 eV of the Fermi level the density of states, per eV and atom and averaged over about 0.1 eV, is highest (1.69) at +1.30 eV. Within 1.5 eV of the Fermi level it is lowest (0.12) at −0.10 eV."]}, "run_times": {"this_property": ["Our DFT code, r²SCAN single point with density of states (10 atoms, 300 k-points, 1,782-point k-mesh for the density of states): 19 s on 16 vCPUs (AMD EPYC)."]}}